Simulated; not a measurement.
{"formula": "CoNb2O6", "space_group": "Pbcn", "property": "the electronic and static permittivities, Born charges and optical vibrations at Γ", "method": {"name": "the dielectric response, starting from the crystal as relaxed in HSE06", "program": "our DFT code", "run_in": "HSE06", "as_run": ["Our DFT code calculated the response to a field and the vibrations at Γ by perturbation theory in HSE06, for the relaxed crystal, in its magnetic order. The force constants come from a coarser k-mesh than usual, on which soft polar vibrations come out too soft."], "by_quantity": ["birefringence: HSE06, of the electrons alone, at long wavelengths; in size", "refractive index: HSE06, of the electrons alone, at long wavelengths"], "in_general": "Perturbation theory gives the electronic permittivity and, except in most magnets, the Born charges. Where it can't take the ground state's functional, another stands in. Harmonic vibrations give the ions' part. Against measurements, r²SCAN's electronic permittivity was typically 5% off (HSE06's 2%), at worst 31% high or 66% low, and the top frequency 3%. Across 120 crystals, r²SCAN's static permittivity was typically 4% off below 20, and 21% above. Our DFT code gives the electrons' response and force constants. A repeat uses VASP. Our own scripts take slopes where runs give only forces or Berry phases, impose symmetry and sum rules, find the modes, and apply Gonze and Lee's formulas."}, "notes": ["Our DFT code calculated the response to a field and the vibrations at Γ by perturbation theory in HSE06, for the relaxed crystal, in its magnetic order. The force constants come from a coarser k-mesh than usual, on which soft polar vibrations come out too soft."], "values": {"electronic_permittivity": 4.86, "static_permittivity": 24.2, "refractive_index": 2.206, "birefringence": 0.117, "lowest_optical_vibration_at_Γ_in_cm⁻¹": 71, "highest_vibration_at_Γ_without_the_longitudinal_shift_in_cm⁻¹": 901, "highest_vibration_at_Γ_with_the_longitudinal_shift_in_cm⁻¹": 901}, "structure": {"cell": {"a": 14.147, "b": 5.737, "c": 5.032}, "sites": [["Co", "4c", 0, 0.1583, 0.25], ["Nb", "8d", 0.1602, 0.3197, 0.7505], ["O", "8d", 0.0792, 0.1208, 0.9062], ["O", "8d", 0.097, 0.3947, 0.4275], ["O", "8d", 0.2445, 0.3738, 0.08]], "relaxed_in": "HSE06", "starting_structure": "a measured one from the Crystallography Open Database"}, "notes_on_the_results": {"notes": ["Electronic permittivity ε∞, with the ions held: 4.78 along a, 4.65 along b and 5.16 along c, with a mean of 4.86. Well below the gap and above the vibrations, the mean gives a refractive index of 2.206, and the birefringence is 0.117.", "Born charges in e, as means over directions: Co +2.73 (principal values +2.43, +2.44 and +3.33), Nb +6.22 (principal values +5.34, +6.08 and +7.25), O1 −2.30 (principal values −4.29, −1.47 and −1.13), O2 −2.59 (principal values −4.20, −2.43 and −1.13), O3 −2.71 (principal values −4.66, −2.46 and −1.00).", "Static permittivity, with the ions free and the cell held: 18.7 along a, 21.2 along b and 32.5 along c, with a mean of 24.2. Of the 19.3 that the ions add to the mean, 5.07 comes from the vibration at 227 cm⁻¹ (kinetic energy 80% O and 19% Nb), 1.68 from that at 177 cm⁻¹ (49% Co, 30% Nb and 20% O) and 1.65 from that at 231 cm⁻¹ (64% O and 29% Co). The lowest vibration that adds 0.1 or more is at 126 cm⁻¹ (77% Nb and 18% Co), and adds 0.68. The polar vibrations' mean frequency, weighted by what each adds and taken over inverse squares, is 229 cm⁻¹.", "Optical vibrations at Γ, without the longitudinal shift, run from 71 to 901 cm⁻¹, and number 105. The lowest one's kinetic energy is 75% Nb and 25% O, and the highest one's 86% O and 14% Nb. With the field that a long polar wave brings, the polar vibrations reach 900 cm⁻¹ at most, so the highest frequency is still the 901 of one that isn't polar."]}, "run_times": {"this_calculation": ["Our DFT code, HSE06 DFPT Γ-point phonons with their ground state (36 atoms, 12 k-points, spin-polarised): 2.2 h on 32 vCPUs (AMD EPYC).", "Our DFT code, HSE06 single point (36 atoms, 12 k-points, spin-polarised): 45 s on 16 vCPUs (AMD EPYC).", "Our DFT code, HSE06 DFPT permittivity and Born charges with their ground state (36 atoms, 12 k-points, spin-polarised): 23 min on 32 vCPUs (AMD EPYC).", "Together these used 82 vCPU-hours."]}}